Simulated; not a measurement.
{"series": "Knocking atoms off bare Ge(100), with buckled dimers (p(2×2)), then modified (added F: 2 in the cell, or 1.6 per nm²), along the normal", "what_changes": "the kicked atoms", "about": "These values are gathered from the members' own records, and the series may have further members that aren't given here. A pair of members is compared in the methods that have both. The methods disagree on it if two put it in opposite orders, each by more than any stated margin, and it's otherwise too close to tell if one is within that margin. Signs are counted likewise. A percentage is null where the mean size is within the margin. Agreement between methods doesn't show that they're right.", "quantities": [{"quantity": "the least kick that takes it off, in eV", "methods_and_checks": ["Molecular dynamics in r²SCAN in VASP, on few k-points, with each threshold found to within 3%. Where surfaces are compared, each has one site, chosen for its few bonds to the host, and beside a foreign atom if any is. It needn't be the easiest site. A group's atoms all get the same velocity, and the threshold for a recoil of just one of them could be quite different. A sample was searched again in other functionals. Three thresholds in r²SCAN were checked against electron-beam damage. A threshold's largest part is the energy to free an atom, which was checked by 24 elements' cohesive energies, without zero-point or spin–orbit terms. In r²SCAN those are a mean of 0.36 eV (6%) off, and the differences between elements 0.51 eV (25%), of which 94% have the right sign. The three thresholds meet the marks that were set beforehand, but those differences miss theirs, of 20%, so a comparison between elemental solids is rough."], "members": [{"member": "F from atom 72, with 1 bond to Ge", "r²SCAN": 5.06}, {"member": "GeF from atom 71, with 3 bonds to Ge", "r²SCAN": 5.56}]}, {"quantity": "the frozen removal energy, in eV", "methods_and_checks": ["In VASP, on few k-points. The energy to take the kicked atoms far away with every atom frozen, theirs and the slab's, as single points on the r²SCAN structure. The slab and the free atoms are each neutral, and each the lowest that a few starting spins led to. The other methods start from r²SCAN's electronic states, and only rVV10 has long-range dispersion. Nothing relaxes, so it's more than a desorption energy. It can't be measured."], "members": [{"member": "F from atom 72, with 1 bond to Ge", "r²SCAN": 4.8, "r²SCAN+rVV10": 4.83, "PBEsol": 5.16, "RPBE": 4.6, "HSE06": 4.66}, {"member": "GeF from atom 71, with 3 bonds to Ge", "r²SCAN": 4.57, "r²SCAN+rVV10": 4.74, "PBEsol": 4.42, "RPBE": 3.52, "HSE06": 4.7}], "agreement": {"margin": 0.1, "all methods": {"on_each_member's_sign": {"agree": 2, "disagree": 0}, "on_each_pair's_order": {"agree": 0, "disagree": 0, "too_close_to_tell": 1}}, "r²SCAN+rVV10 against r²SCAN": {"on_each_member's_sign": {"agree": 2, "disagree": 0}, "on_each_pair's_order": {"agree": 0, "disagree": 0, "too_close_to_tell": 1}, "mean_difference": 0.1, "mean_absolute_difference_as_percent_of_the_mean_size": 2.1, "mean_absolute_difference_in_changes_between_members_as_percent_of_their_mean_size": 60.9}, "PBEsol against r²SCAN": {"on_each_member's_sign": {"agree": 2, "disagree": 0}, "on_each_pair's_order": {"agree": 1, "disagree": 0}, "mean_difference": 0.105, "mean_absolute_difference_as_percent_of_the_mean_size": 5.4, "mean_absolute_difference_in_changes_between_members_as_percent_of_their_mean_size": 221.7}, "RPBE against r²SCAN": {"on_each_member's_sign": {"agree": 2, "disagree": 0}, "on_each_pair's_order": {"agree": 1, "disagree": 0}, "mean_difference": -0.625, "mean_absolute_difference_as_percent_of_the_mean_size": 13.3, "mean_absolute_difference_in_changes_between_members_as_percent_of_their_mean_size": 369.6}, "HSE06 against r²SCAN": {"on_each_member's_sign": {"agree": 2, "disagree": 0}, "on_each_pair's_order": {"agree": 0, "disagree": 0, "too_close_to_tell": 1}, "mean_difference": -0.005, "mean_absolute_difference_as_percent_of_the_mean_size": 2.9, "mean_absolute_difference_in_changes_between_members_as_percent_of_their_mean_size": 117.4}}}]}